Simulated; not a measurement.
{"formula": "Sr2YNpS6", "space_group": "P2_1/c", "property": "altermagnetism and spin splitting", "method": {"name": "r²SCAN+rVV10", "program": "dft", "known_error": "Its classing of a given order agreed with a second analysis for all 137 antiferromagnets in our tests, so it is as sure as the calculated order and structure."}, "notes": ["In the calculated order, spins are opposed in all of the Np–Np pairs at 6.90 Å and in none at 7.10 Å. The real crystal's pattern can be another.", "The values leave out spin–orbit coupling.", "The remaining notes are on the crystal's structure and ground state.", "A partly filled 5f shell has several states in r²SCAN, and a calculation can end in one that is up to 0.1 eV per atom above the lowest, with another gap and another ranking of the magnetic orders.", "The moments on neptunium are the spins alone, without the orbital moment, which opposes the spin and is usually as large or larger. The real moments on neptunium, and their order, may be quite different, or they may vanish.", "r²SCAN puts the filled 5f levels of neptunium too high and the empty ones too low, so the real gap may be much wider than r²SCAN's.", "r²SCAN+rVV10 can choose the wrong magnetic order, or give one to a crystal that really has none."], "values": {"is_altermagnet": false, "largest_spin_moment_within_a_sphere_μB": 2.32, "best_other_order_less_best_altermagnet_meV_per_magnetic_atom": -5.9}, "structure": {"cell": {"a": 6.897, "b": 7.381, "c": 12.183, "beta": 124.72}, "sites": [["Sr", "4e", 0.2238, 0.0816, 0.7511], ["Y", "2a", 0, 0, 0], ["Np", "2d", 0.5, 0, 0.5], ["S", "4e", 0.1353, 0.188, 0.4415], ["S", "4e", 0.2565, 0.6992, 0.4405], ["S", "4e", 0.3722, 0.0359, 0.2557]], "relaxed_in": "r²SCAN+rVV10", "starting_structure": "a calculated one from the Alexandria database"}, "ground_state": {"method": "r²SCAN+rVV10", "program": "dft", "energy_above_hull_meV_per_atom": 80, "magnetic_order": "antiferromagnetic"}, "notes_on_the_results": {"notes": ["It isn't an altermagnet, since a translation takes one spin's atoms to the other's, which makes the two spins' bands the same at every k-point. Of the orders that were searched, the best altermagnet lies 5.9 meV per Np higher. That compares the best order of each sort on the structure and k-points of the search's rougher runs, and so leaves out what each gains by relaxing."]}}